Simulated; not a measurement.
{"formula": "CoP3", "space_group": "Im-3", "property": "the elastic constants, and the bulk, shear and Young's moduli", "method": {"name": "small strains, starting from the crystal as relaxed in vdW-DF-cx", "program": "VASP 6.6.1", "run_in": "vdW-DF-cx", "as_run": ["VASP strained the relaxed crystal, in vdW-DF-cx."], "in_general": "The cell is strained slightly along each independent direction, its atoms are relaxed, and the elastic constants are read from the stresses, in the ground state's own method and magnetic order. The moduli are Hill's means for a dense polycrystal at 0 K. They say how a perfect crystal gives at first, and nothing of when it yields or breaks. Our DFT code, VASP or ABINIT gives the forces and stresses, and our own scripts fit the constants to them. Outside our DFT code they also relax the atoms, and they correct VASP's stress for its cutoff."}, "notes": ["VASP strained the relaxed crystal, in vdW-DF-cx."], "values": {"bulk_modulus_in_GPa": 160, "shear_modulus_in_GPa": 122, "Young's_modulus_in_GPa": 291}, "structure": {"cell": {"a": 7.672}, "sites": [["Co", "8c", 0.25, 0.25, 0.25], ["P", "24g", 0, 0.1467, 0.3471]], "relaxed_in": "vdW-DF-cx", "starting_structure": "a measured one from the Crystallography Open Database"}, "notes_on_the_results": {"notes": ["Elastic constants in GPa (atoms relaxed under strains of about 2%): C₁₁ = 337, C₁₂ = 72.2, C₄₄ = 115.", "A polycrystal, by Hill's mean: bulk modulus 160 GPa, shear modulus 122 GPa, Young's modulus 291 GPa, Poisson's ratio 0.20."]}, "run_times": {"this_calculation": ["The learned potential PET-OMat, finite-difference Hessian to precondition DFT's relaxation, 2 runs (16 atoms): 9 to 10 s each on 4 vCPUs (Intel Xeon).", "VASP, vdW-DF-cx relaxation in a fixed cell for the elastic constants, 2 runs (16 atoms, 9×9×9 k-mesh, 3 steps): 12 to 13 min each on 32 vCPUs (AMD EPYC).", "Together these used 14 vCPU-hours."]}}